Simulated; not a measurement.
{"material": "amorphous Co₆₃B₂₄Nb₁₃", "nominal_atomic_percent": {"B": 24.0, "Co": 63.0, "Nb": 13.0}, "how_its_cells_were_made": "The learned potential PET-OMat-S 1.0 cooled 4 melts of about 100 atoms (starting temperature 3000 to 3800 K) at 83 to 100 K/ps, with its pressure corrected to DFT's, to 45% of their starting temperature, and then to 300 K in a few ps. VASP, in r²SCAN at one k-point, with collinear spin from a ferromagnetic start, then relaxed each glass's atoms and volume at 0 K. So fast a quench leaves more disorder than a real glass has, and the composition may really crystallise or unmix.", "cell": "Number 2 of 4. One cell's values scatter about the glass's.", "atoms_in_the_cell": {"B": 24, "Co": 63, "Nb": 13}, "structure": {"method": "A learned potential's quench, relaxed in r²SCAN by VASP.", "cubic_cell_side_angstrom": 10.132, "positions_angstrom": {"B": [[5.17, 6.27, 0.56], [0.7, 4.99, 7.72], [7.55, 4.62, 9.01], [4.96, 10.06, 1.33], [3.36, 6.09, 3.61], [0.96, 2.93, 0.28], [6.79, 6.9, 5.06], [8.03, 6.21, 1.99], [3.87, 8.49, 5.09], [9.42, 3.02, 2.93], [6.06, 3.72, 3.5], [0.09, 4.7, 5.99], [7.99, 9.58, 3.33], [3.48, 3.25, 5.49], [1.93, 9.36, 9.33], [5.52, 0.37, 9.69], [6.23, 6.81, 2.01], [1.04, 6.39, 0.22], [2.19, 5.99, 7.84], [1.77, 2.44, 3.26], [2.59, 2.93, 9.66], [4.99, 9.56, 8.15], [9.95, 7.72, 0.28], [9.82, 7.78, 5.01]], "Co": [[6.57, 4.75, 1.27], [4.69, 0.06, 6.06], [2.46, 5.89, 1.72], [8.67, 6.05, 5.44], [9.76, 1.59, 6.04], [0.95, 0.95, 4.16], [8.34, 8.32, 1.37], [5.34, 2.49, 5.58], [4.15, 5.76, 7.51], [5.73, 1.36, 7.92], [10.07, 9.71, 0.07], [8.43, 8.29, 9.08], [9.41, 1.77, 9.83], [4.18, 1.7, 0.07], [5.61, 5.12, 9.11], [2.87, 4.14, 3.78], [3.83, 9.34, 9.87], [2.16, 4.51, 6.25], [0.49, 3.34, 4.59], [8.12, 2.36, 7.98], [1.0, 10.11, 7.69], [2.23, 1.82, 6.05], [7.34, 6.5, 10.13], [4.9, 2.84, 2.13], [8.91, 0.2, 7.69], [9.02, 4.89, 3.19], [4.03, 4.3, 0.35], [7.25, 1.1, 6.04], [5.07, 7.28, 3.86], [0.37, 1.63, 1.82], [8.9, 4.42, 7.42], [4.4, 9.61, 3.57], [8.82, 1.32, 3.78], [8.28, 7.56, 3.66], [6.34, 8.9, 2.49], [1.69, 4.73, 9.5], [5.31, 7.51, 8.82], [2.65, 2.81, 1.56], [6.88, 5.56, 3.62], [7.52, 2.93, 2.38], [6.29, 8.78, 0.25], [0.92, 4.16, 2.17], [2.64, 7.93, 3.32], [5.32, 7.59, 6.3], [6.57, 9.02, 4.9], [0.95, 7.78, 8.73], [6.83, 9.17, 7.35], [4.28, 7.82, 1.56], [4.72, 5.27, 2.48], [1.83, 8.18, 0.93], [7.55, 0.37, 9.48], [8.85, 9.56, 5.27], [10.04, 6.54, 1.82], [6.41, 3.79, 7.34], [9.49, 6.04, 9.05], [3.24, 0.72, 7.96], [3.21, 6.69, 9.68], [8.23, 0.64, 1.56], [9.34, 8.11, 7.01], [1.79, 1.1, 9.93], [0.78, 6.61, 6.52], [3.58, 1.79, 4.01], [3.07, 6.69, 5.47]], "Nb": [[7.22, 6.4, 7.4], [5.03, 5.03, 5.29], [3.95, 3.25, 7.82], [1.62, 9.17, 5.36], [9.13, 4.17, 0.59], [0.16, 9.03, 2.85], [2.73, 0.28, 2.09], [6.2, 1.2, 3.57], [0.84, 2.69, 7.99], [7.91, 3.53, 5.11], [6.53, 2.63, 10.09], [0.98, 6.03, 4.07], [3.13, 8.21, 7.49]]}}, "density": {"method": "The volume that VASP's r²SCAN gave after the learned potential's quench.", "known_error": "Against 31 measured amorphous metals it was 3% high on average, and its root-mean-square error in a change was 9%.", "g_per_cm3": 8.27}}